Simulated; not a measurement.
{"film": "amorphous Nb₂O₅", "guest": "Rh", "charge": "+3", "method": "Plane-wave PAW DFT in our DFT code, at Γ, in fixed periodic cells with one added atom of the guest. Many starts were proposed by a learned potential, and r²SCAN found every structure here, with a cutoff of 330 eV, coarse grids and a held total spin. Energies are single points at those structures, with a free spin and the program's search for lower electronic states, in r²SCAN, r²SCAN+rVV10 and PBEsol at 570 eV, and in HSE06 and DD-PBE0 at 510 eV. (The cutoffs are smooth, and the program's warnings quote their upper ends, 10% higher.) Another method may prefer another site, spin or path than r²SCAN's. DD-PBE0 is PBE0 with 1/ε∞ of exact exchange, here 0.21. A full shell with a wide gap was tested for a magnetic state only in r²SCAN. There is no spin–orbit coupling, and no thermal or zero-point term. A cell's highest filled and lowest empty Kohn–Sham levels are given where they lie at the guest, shifted for its images, which can put them outside the gap.", "cells": "The film is modelled by 6 periodic cells, with no surface, which were chosen from 8 for a low energy and a wide gap. First the learned potential PET-MAD-S 1.6 quenched them from the melt at a median rate of about 60 K/ps, with springs to keep hot anions from pairing. r²SCAN, in an earlier build of our DFT code, then aged each by keeping whichever of over 100 local disturbances lowered it, and r²SCAN+rVV10 relaxed it to zero stress. This record uses 2 of them.", "check_against_measurements": "This film and charge haven't been checked. In the method's main check, which it missed, singly charged ions' barriers in SiO₂ and As₂Se₃ were about a quarter too low. Six looser comparisons were from 56% too low to 31% too high, and four disputed or doubtful measurements were missed by factors of 2 to 9.", "known_errors": "Cells' barriers scatter by a median 21% of their mean. A missed chain leaves a barrier too high, and a missed site too low. Searched twice as hard from another seed, 11 barriers under 2.8 eV moved by a mean of 7% (37% at worst). Higher ones are usually too high: 11 moved by a mean of 12% (39% at worst), mostly downwards. The RPA, at r²SCAN's structures, differed from 113 full shells' barriers by a mean of 4%, and VASP's r²SCAN from 14 barriers by 1%. In cells four times as large, 9 barriers at charge +1 moved by a mean of 1.4%, and 3 other saddles weren't found again. Real films have rarer and deeper traps, and other defects, than a few small cells do.", "film_alone": {"atoms_in_a_cell": {"Nb": 30, "O": 75}, "density_g_per_cm3": 4.68, "r²SCAN_permittivity_at_Γ_as_a_median_of_three_cells": {"static": 28.26, "optical": 4.8}, "gap_at_Γ_eV": {"r²SCAN": 3.12, "r²SCAN+rVV10": 3.12, "PBEsol": 2.72, "HSE06": 4.12, "DD-PBE0": 4.53}}, "definitions": "A cell's barrier is the highest top on the lowest chain of hops found that takes the guest from its lowest site to a site at least 10 Å away, and counts from the lowest site. The search, in r²SCAN, pulled the guest from the low sites in many directions, ran elastic bands between some of them, converged the saddles that mattered, and relaxed to both sides of each. The other methods were run only at the first site and r²SCAN's one or two highest tops, so they can miss their own highest. It's that atom's own barrier, with no field and no other defect. The charge is the whole cell's, and the barrier has no correction for its images. The film's strain energy is that of its atoms as they stand, with the guest taken away, over the untouched film. Its lasting change compares the last site with the first, each emptied and relaxed. Two of the film's atoms count as bonded up to 0.33 Å over their covalent radii's sum, unless both are Si, Ge, B or P and they share two or more N, O or C neighbours. A bond is listed as broken or made only if their distance also changes by over 0.5 Å, and a metal's contacts with metals, Si or Ge aren't listed.", "this_charge's_mean_energy_over_the_stablest_at_mid-gap_eV": {"r²SCAN": 0.0, "HSE06": 0.0}, "mean_barrier_eV": {"r²SCAN": 2.61, "r²SCAN+rVV10": 2.62, "PBEsol": 2.55, "HSE06": 2.78, "DD-PBE0": 2.73}, "methods_spread_percent_of_r²SCAN's": 9, "methods_agree_on_the_cells'_order": true, "rates": {"about": "log₁₀ of the rate a second of such a move, from each method's mean barrier, with an assumed prefactor of 10¹³ a second, no field, and the film and the charge unchanged. An error of 0.2 eV is 1.5 powers of ten at 400 °C.", "100 °C": {"r²SCAN": -22.3, "r²SCAN+rVV10": -22.4, "PBEsol": -21.4, "HSE06": -24.5, "DD-PBE0": -23.9, "r²SCAN's_slowest_and_fastest_cells": [-24.5, -20.1]}, "400 °C": {"r²SCAN": -6.5, "r²SCAN+rVV10": -6.6, "PBEsol": -6.1, "HSE06": -7.8, "DD-PBE0": -7.4, "r²SCAN's_slowest_and_fastest_cells": [-7.8, -5.3]}}, "by_cell": {"cell 1": {"search": "12 paths that a learned potential proposed, 584 pulls and 24 bands met 298 sites and 74 converged saddles, in 22,856 force calls, of which the last 4,642 gained little or nothing.", "barrier_eV": {"r²SCAN": 2.45, "r²SCAN+rVV10": 2.45, "PBEsol": 2.53, "HSE06": 2.64, "DD-PBE0": 2.59}, "r²SCAN": {"lowest_site": {"film's_bonds_changed": {"broken": {"Nb–O": 3}, "made": {"Nb–O": 1}}, "neighbours_Å": "O 1.93, O 1.99, O 2.02, O 2.03, O 2.06, O 2.06, Nb 2.59", "guest's_Bader_charge_e": 1.4, "cell's_moment_μB": 0, "highest_filled_level": {"over_the_film's_valence_edge_eV": 0.46, "share_on_the_guest": 0.53}, "film's_strain_energy_eV": 3.76, "atoms_within_3.6_Å_of_the_guest_xyz": "O -1.49 1.12 -0.50; O -0.72 -1.73 -0.66; O 0.99 0.54 -1.68; O 0.72 1.78 0.68; O -0.92 -0.64 1.72; O 1.58 -1.25 0.42; Nb 0.10 -2.29 1.19; Nb 2.37 1.15 1.57; Nb -1.07 2.85 0.38; Nb 2.82 -0.69 -1.32; O -1.32 1.82 2.31; O 3.25 0.68 0.00; O -3.17 -0.78 -0.81; Nb 0.27 1.66 -2.99; O 1.59 0.42 3.14; O 1.77 -1.79 -2.55; O -0.38 3.19 -1.61"}, "highest_top": {"distance_from_the_lowest_site_Å": 2.0, "film's_bonds_changed_since_then": {"made": {"Nb–O": 1}}, "neighbours_Å": "O 1.89, O 1.93, O 1.97, O 2.03, O 2.61", "guest's_Bader_charge_e": 1.21, "cell's_moment_μB": 0, "highest_filled_level": {"over_the_film's_valence_edge_eV": 0.51, "share_on_the_guest": 0.58}, "lowest_empty_level": {"over_the_film's_valence_edge_eV": 2.06, "share_on_the_guest": 0.48}, "film's_strain_energy_eV": 4.56, "atoms_within_3.6_Å_of_the_guest_xyz": "O 1.02 -0.53 1.50; O 0.30 1.38 -1.32; O 0.85 -1.35 -1.15; O -1.37 -0.32 -1.46; O 0.48 1.90 1.73; Nb -1.82 1.62 -1.19; O -1.74 0.08 2.17; Nb 2.07 -1.89 0.45; Nb -0.20 0.42 2.97; Nb -0.66 -2.05 -2.25; Nb 0.90 3.13 -0.47; O -3.11 1.18 0.08; O -1.04 3.15 -0.36; O 2.53 2.22 -0.01; O 0.08 -3.06 1.66; O -0.72 -3.36 -0.81"}, "hops": [{"top_eV": 2.18, "neighbours_at_the_top_Å": "O 1.82, O 1.94, O 1.98, O 2.07, O 2.65", "next_site_eV": 0.26, "neighbours_there_Å": "O 1.94, O 1.98, O 1.99, O 2.03, O 2.05, O 2.07", "guest_moves_Å": 1.7, "film's_largest_move_Å": 1.2, "lesser_sites_passed": 3}, {"top_eV": 2.45, "neighbours_at_the_top_Å": "O 1.89, O 1.93, O 1.97, O 2.03, O 2.61", "next_site_eV": 1.57, "neighbours_there_Å": "O 1.95, O 1.98, O 1.99, O 2.04, O 2.14", "guest_moves_Å": 2.7, "film's_largest_move_Å": 1.2, "lesser_sites_passed": 3}, {"top_eV": 2.43, "neighbours_at_the_top_Å": "O 1.95, O 2.03, O 2.05, O 2.05, O 2.12", "next_site_eV": 0.54, "neighbours_there_Å": "O 2.03, O 2.04, O 2.06, O 2.09, O 2.09, O 2.11", "guest_moves_Å": 1.5, "film's_largest_move_Å": 0.8, "lesser_sites_passed": 1}, {"top_eV": 2.35, "neighbours_at_the_top_Å": "O 1.90, O 2.00, O 2.02, O 2.07, O 2.38", "next_site_eV": 0.57, "neighbours_there_Å": "O 1.96, O 1.98, O 2.01, O 2.08, O 2.23, O 2.26", "guest_moves_Å": 3.2, "film's_largest_move_Å": 0.5, "lesser_sites_passed": 4}, {"top_eV": 2.01, "neighbours_at_the_top_Å": "O 1.97, O 2.04, O 2.05, O 2.06, O 2.33, O 2.58", "next_site_eV": 0.76, "neighbours_there_Å": "O 1.96, O 2.02, O 2.04, O 2.05, O 2.07, O 2.18", "guest_moves_Å": 4.3, "film's_largest_move_Å": 1.1, "lesser_sites_passed": 8}, {"top_eV": 2.24, "neighbours_at_the_top_Å": "O 1.92, O 1.96, O 2.06, O 2.06, O 2.13, O 2.56", "next_site_eV": 1.84, "neighbours_there_Å": "O 1.96, O 1.98, O 1.99, O 2.02, O 2.22, O 2.27", "guest_moves_Å": 2.4, "film's_largest_move_Å": 1.0, "lesser_sites_passed": 3}], "film's_bonds_changed_at_the_end": {"broken": {"Nb–O": 2}, "made": {"Nb–O": 4}}, "lasting_change_in_the_film_eV": 0.0}}, "cell 2": {"search": "11 paths that a learned potential proposed, 160 pulls and 20 bands met 154 sites and 45 converged saddles, in 10,283 force calls, of which the last 4,099 gained little or nothing.", "barrier_eV": {"r²SCAN": 2.78, "r²SCAN+rVV10": 2.79, "PBEsol": 2.56, "HSE06": 2.93, "DD-PBE0": 2.87}, "r²SCAN": {"lowest_site": {"film's_bonds_changed": {"broken": {"Nb–O": 3}, "made": {"Nb–O": 2}}, "neighbours_Å": "O 1.92, O 2.00, O 2.00, O 2.05, O 2.06, O 2.14", "guest's_Bader_charge_e": 1.43, "cell's_moment_μB": 0, "highest_filled_level": {"over_the_film's_valence_edge_eV": 0.7, "share_on_the_guest": 0.57}, "film's_strain_energy_eV": 4.57, "atoms_within_3.6_Å_of_the_guest_xyz": "O 0.38 -0.31 1.85; O 2.00 0.04 -0.09; O 0.48 -1.95 -0.06; O -0.06 0.50 -1.99; O -0.70 1.91 0.34; O -2.14 -0.06 0.00; Nb -1.74 1.62 -1.41; Nb 0.32 -2.42 2.02; Nb 2.50 -1.97 -0.45; O 1.54 2.42 1.54; Nb 2.74 1.79 0.31; O -1.56 -2.30 1.81; Nb -2.85 -0.88 1.58; O -1.83 -0.05 3.09"}, "highest_top": {"distance_from_the_lowest_site_Å": 1.5, "film's_bonds_changed_since_then": {"broken": {"Nb–O": 1}, "made": {"Nb–O": 1}}, "neighbours_Å": "O 1.99, O 2.00, O 2.01, O 2.04, O 2.05, O 2.45, Nb 2.55", "guest's_Bader_charge_e": 1.27, "cell's_moment_μB": 0, "highest_filled_level": {"over_the_film's_valence_edge_eV": 0.44, "share_on_the_guest": 0.53}, "lowest_empty_level": {"over_the_film's_valence_edge_eV": 1.83, "share_on_the_guest": 0.5}, "film's_strain_energy_eV": 5.53, "atoms_within_3.6_Å_of_the_guest_xyz": "O -1.69 0.71 0.76; O -0.69 -1.10 -1.51; O 1.64 -1.15 0.18; O -0.75 1.41 -1.28; O 1.00 1.29 1.23; O -0.29 -0.38 2.40; Nb -2.39 -0.19 -0.88; Nb 2.60 0.51 0.54; Nb -0.75 1.60 2.39; O 2.77 0.93 -1.22; O -2.95 -1.55 0.36; O -0.73 3.15 0.94; Nb -0.61 3.33 -0.82; O 0.12 -3.50 0.27; Nb 0.21 -1.35 -3.29"}, "hops": [{"top_eV": 2.78, "neighbours_at_the_top_Å": "O 1.99, O 2.00, O 2.01, O 2.04, O 2.05, O 2.45, Nb 2.55", "next_site_eV": 0.27, "neighbours_there_Å": "O 1.95, O 1.95, O 2.00, O 2.06, O 2.09, O 2.38", "guest_moves_Å": 3.4, "film's_largest_move_Å": 1.8, "lesser_sites_passed": 5}, {"top_eV": 1.32, "neighbours_at_the_top_Å": "O 1.94, O 2.00, O 2.05, O 2.07, O 2.08", "next_site_eV": 0.27, "neighbours_there_Å": "O 1.99, O 2.01, O 2.02, O 2.04, O 2.13, O 2.18", "guest_moves_Å": 1.2, "film's_largest_move_Å": 1.1, "lesser_sites_passed": 2}, {"top_eV": 1.97, "neighbours_at_the_top_Å": "O 1.86, O 1.97, O 2.00, O 2.10", "next_site_eV": 0.59, "neighbours_there_Å": "O 1.95, O 2.04, O 2.04, O 2.05, O 2.08, O 2.11", "guest_moves_Å": 2.4, "film's_largest_move_Å": 0.6}, {"top_eV": 1.87, "top_is": "the highest point of a pull or a band, as no saddle converged", "neighbours_at_the_top_Å": "O 1.91, O 2.00, O 2.03, O 2.05, O 2.52", "next_site_eV": 0.44, "neighbours_there_Å": "O 2.02, O 2.03, O 2.03, O 2.04, O 2.11, O 2.15", "guest_moves_Å": 4.1, "film's_largest_move_Å": 0.7, "lesser_sites_passed": 4}, {"top_eV": 1.62, "top_is": "the highest point of a pull or a band, as no saddle converged", "neighbours_at_the_top_Å": "O 2.01, O 2.03, O 2.04, O 2.10, O 2.11, O 2.27", "next_site_eV": 0.43, "neighbours_there_Å": "O 2.00, O 2.01, O 2.02, O 2.07, O 2.10, O 2.15", "guest_moves_Å": 1.3, "film's_largest_move_Å": 0.6}, {"top_eV": 1.84, "neighbours_at_the_top_Å": "O 1.86, O 1.93, O 1.99, O 2.03", "next_site_eV": 1.19, "neighbours_there_Å": "O 1.97, O 1.98, O 1.99, O 2.01, O 2.05", "guest_moves_Å": 3.9, "film's_largest_move_Å": 0.6, "lesser_sites_passed": 10}], "film's_bonds_changed_at_the_end": {"broken": {"Nb–O": 2}, "made": {"Nb–O": 3}}, "lasting_change_in_the_film_eV": -0.46}}}, "run_times": ["further relaxations at one charge, in r²SCAN at the searches' cutoff, in our DFT code, 2 runs (106 atoms): 110 to 118 s each on one H100.", "a stretch of the search for hops, in r²SCAN at the searches' cutoff, in our DFT code, 5 runs (106 atoms): 464 to 1,334 s each on one H100.", "searches for saddles and their ends with a learned potential, and not DFT, 4 runs (106 atoms): 719 to 920 s each on one shared H100.", "saddles from proposed paths, in r²SCAN at the searches' cutoff, in our DFT code, 2 runs (106 atoms): 273 to 324 s each on one H100.", "bands that could complete a lower chain, in r²SCAN at the searches' cutoff, in our DFT code, 2 runs (106 atoms): 64 to 74 s each on one H100.", "single points in r²SCAN, with the search for lower states, in our DFT code, 8 runs (105 to 106 atoms): 68 to 1,708 s each on 8 vCPUs (AMD EPYC 9755, Intel Xeon 6975P-C).", "single points in r²SCAN, then r²SCAN+rVV10, then PBEsol, with the search for lower states, in our DFT code, 5 runs (106 atoms): 320 to 894 s each on 8 vCPUs (AMD EPYC 9755, Intel Xeon Platinum 8375C).", "single points in HSE06, then DD-PBE0, with the search for lower states, in our DFT code, 5 runs (106 atoms): 41 to 44 s each on one H100.", "relaxations of the film with the guest taken out, in r²SCAN at the searches' cutoff, in our DFT code, 2 runs (105 atoms): 218 to 304 s each on 4 vCPUs (AMD EPYC 9755)."]}